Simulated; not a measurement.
{"formula": "Cs8Br3Cl4F", "space_group": "C2/m", "property": "band gap", "method": {"name": "HSE06, without phonons or spin–orbit coupling, but for the values that name the coupling", "program": "dft"}, "notes": ["Whether the gap is direct is left open, since the calculated cell is nearly 4 copies of a smaller one, whose bands it folds together."], "values": {"band_gap_eV": 5.77, "gap_type": null, "least_direct_gap_eV": null, "band_gap_with_spin_orbit_eV": 5.72}, "structure": {"cell": {"a": 16.999, "b": 9.83, "c": 9.79, "beta": 125.2}, "sites": [["Cs", "4i", 0.2571, 0, 0.7489], ["Cs", "4i", 0.2545, 0, 0.2635], ["Cs", "8j", 0.004, 0.2727, 0.2392], ["Br", "2a", 0, 0, 0], ["Br", "4e", 0.25, 0.25, 0], ["Cl", "2c", 0, 0, 0.5], ["Cl", "2d", 0, 0.5, 0.5], ["Cl", "4f", 0.25, 0.25, 0.5], ["F", "2b", 0, 0.5, 0]], "relaxed_in": "r²SCAN+rVV10", "starting_structure": "a calculated one from the Alexandria database"}, "ground_state": {"method": "r²SCAN+rVV10", "program": "dft", "energy_above_hull_meV_per_atom": 71, "band_gap_eV": 4.99, "magnetic_order": "none"}, "notes_on_the_results": {"notes": ["The gap with spin–orbit coupling is HSE06's, less the 0.05 eV that the coupling takes from the gap in r²SCAN on this structure."], "on_the_method": {"known_error": "In our tests on ten ionic halides to which it gave 4 to 6 eV, HSE06 was 1.1 to 2.6 eV narrower than the measured band gap."}}, "run_times": {"this_property": ["HSE06 single point (16 atoms, 2×2×2 k-mesh): 14 s on 32 vCPUs (Intel Xeon).", "r²SCAN single point (16 atoms, 16 k-points): 21 s on 4 vCPUs (Intel Xeon).", "r²SCAN single point (16 atoms, 4×4×4 k-mesh): 5 s on 16 vCPUs (AMD EPYC).", "r²SCAN single point with band energies (16 atoms, 16 k-points, bands at 50 k-points): 22 s on 16 vCPUs (Intel Xeon).", "r²SCAN single point with band energies (16 atoms, 16 k-points, bands at 5 k-points): 26 s on 4 vCPUs (Intel Xeon).", "r²SCAN+SOC single point with band energies (16 atoms, 16 k-points, with a search for the band edges over many further k-points): 12 s on 16 vCPUs (AMD EPYC).", "Together these used 21 vCPU-minutes.", "Of these, the runs added for a study of the band edges with spin–orbit coupling (methods run: r²SCAN, r²SCAN+SOC) used 14 vCPU-minutes.", "A calculation may also rest on runs that weren't added for it."]}}